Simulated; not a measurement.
{"series": "Ti(CH3)2Cl2* + H* → Ti(CH3)Cl2* + CH4*, on the clean faces of conductors", "what_changes": "the face", "about": "These values are gathered from the members' own records, and the series may have further members that aren't given here. A pair of members is compared in the methods that have both. The methods disagree on it if two put it in opposite orders, each by more than any stated margin, and it's otherwise too close to tell if one is within that margin. Signs are counted likewise. A percentage is null where the mean size is within the margin. Agreement between methods doesn't show that they're right.", "quantities": [{"quantity": "the reaction's energy, in eV", "methods_and_checks": ["Plane-wave PAW DFT. rev-vdW-DF2 made the structures and vibrations, from starts that learned potentials proposed, and r²SCAN+rVV10, optB88-vdW and RPBE are single points on those structures. optB88-vdW is close kin to rev-vdW-DF2, so their agreement shows little, and RPBE has no dispersion, so it binds large fragments too weakly. A star marks what is adsorbed. Each fragment is alone in its cell on a clean face, where a film that grows is crowded and rough. Energies are electronic, with no zero-point energy unless they say so. Against 9 binding energies of H, O and small molecules on Ru, Rh and Ir, derived from measurements, the mean absolute error was 0.33 eV (29% of the mean size) in rev-vdW-DF2, 0.49 (43%) in r²SCAN+rVV10, 0.33 (29%) in optB88-vdW and 0.29 (25%) in RPBE. In rev-vdW-DF2, all of them were too strong. RPBE's error is mostly that of NH₃ and two alkanes, which it binds too weakly or not at all. In rev-vdW-DF2, 7 differences between them of over 0.2 eV (0.61 on average) were 25% off, and 100% had the right sign. So rev-vdW-DF2 missed our pass mark (0.2 eV and 25%, with differences under 50% off and 85% right in sign). Trends between faces are barely tested. No measured case had a halogen, a precursor or a large ligand, or was on Mo or a compound. In all 26 whole reactions that were checked against tabulated enthalpies (of metal halides, carbonyls and RuO₄), all four methods put the way from the gaseous precursor to the film too far uphill, by a mean 1.6 to 1.9 eV a molecule (47% to 57% of the mean size). Their spread doesn't show this error, and how it's shared among the steps is unknown."], "members": [{"member": "Al₃Ti(110)", "note": "Ti(CH3)Cl2* has a moment in r²SCAN+rVV10 that differs from rev-vdW-DF2's by over 2 μB, so that energy may include the slab's own magnetism.", "rev-vdW-DF2": -0.17, "r²SCAN+rVV10": -0.26, "optB88-vdW": -0.2, "RPBE": -0.65}, {"member": "γ-TiAl(110)", "note": "Ti(CH3)Cl2* has a moment, but r²SCAN+rVV10 would make the whole slab a magnet. So that method ran without spin, and its energy includes rev-vdW-DF2's change with spin, of -0.01 eV. Ti(CH3)Cl2* has a moment in RPBE that differs from rev-vdW-DF2's by over 2 μB, so that energy may include the slab's own magnetism.", "rev-vdW-DF2": 0.26, "r²SCAN+rVV10": 0.37, "optB88-vdW": 0.24, "RPBE": -0.24}], "agreement": {"margin": 0.05, "all methods but RPBE": {"on_each_member's_sign": {"agree": 2, "disagree": 0}, "on_each_pair's_order": {"agree": 1, "disagree": 0}}, "all methods": {"on_each_member's_sign": {"agree": 1, "disagree": 1}, "on_each_pair's_order": {"agree": 1, "disagree": 0}}, "r²SCAN+rVV10 against rev-vdW-DF2": {"on_each_member's_sign": {"agree": 2, "disagree": 0}, "on_each_pair's_order": {"agree": 1, "disagree": 0}, "mean_difference": 0.01, "mean_absolute_difference_as_percent_of_the_mean_size": 46.5, "mean_absolute_difference_in_changes_between_members_as_percent_of_their_mean_size": 46.5}, "optB88-vdW against rev-vdW-DF2": {"on_each_member's_sign": {"agree": 2, "disagree": 0}, "on_each_pair's_order": {"agree": 1, "disagree": 0}, "mean_difference": -0.025, "mean_absolute_difference_as_percent_of_the_mean_size": 11.6, "mean_absolute_difference_in_changes_between_members_as_percent_of_their_mean_size": 2.3}, "RPBE against rev-vdW-DF2": {"on_each_member's_sign": {"agree": 1, "disagree": 1}, "on_each_pair's_order": {"agree": 1, "disagree": 0}, "mean_difference": -0.49, "mean_absolute_difference_as_percent_of_the_mean_size": 227.9, "mean_absolute_difference_in_changes_between_members_as_percent_of_their_mean_size": 4.7}}}, {"quantity": "the barrier, as the rise from the reactants to the highest of them, the top and the products, in eV", "methods_and_checks": ["Plane-wave PAW DFT. rev-vdW-DF2 made the structures and vibrations, from starts that learned potentials proposed, and r²SCAN+rVV10, optB88-vdW and RPBE are single points on those structures. optB88-vdW is close kin to rev-vdW-DF2, so their agreement shows little, and RPBE has no dispersion, so it binds large fragments too weakly. A star marks what is adsorbed. Each fragment is alone in its cell on a clean face, where a film that grows is crowded and rough. Energies are electronic, with no zero-point energy unless they say so. Against 15 barriers of small molecules on Ru, Rh, Ir and NiAl, derived from measurements (three are those of functionals that match molecular beams, one of them RPBE), the mean absolute error was 0.41 eV (46% of the mean size) in rev-vdW-DF2, 0.50 (55%) in r²SCAN+rVV10, 0.35 (39%) in optB88-vdW and 0.16 (18%) in RPBE. On average rev-vdW-DF2 put the 7 from the gas 0.56 eV (77%) too low, the 5 splittings on the surface 0.29 eV (31%) too low and the 3 recombinations 0.28 eV (22%) too high. In rev-vdW-DF2, 29 differences between them of over 0.2 eV (0.87 on average) were 58% off, and 86% had the right sign. So rev-vdW-DF2 missed our pass mark (0.2 eV and 25%, with differences under 50% off and 85% right in sign). RPBE met it. Trends between faces are barely tested. No measured case had a halogen, a precursor or a large ligand, or was on Mo or a silicide. In all 26 whole reactions that were checked against tabulated enthalpies (of metal halides, carbonyls and RuO₄), all four methods put the way from the gaseous precursor to the film too far uphill, by a mean 1.6 to 1.9 eV a molecule (47% to 57% of the mean size). Their spread doesn't show this error, and how it's shared among the steps is unknown."], "members": [{"member": "Al₃Ti(110)", "note": "Ti(CH3)Cl2* has a moment in r²SCAN+rVV10 that differs from rev-vdW-DF2's by over 2 μB, so that energy may include the slab's own magnetism.", "rev-vdW-DF2": 0.97, "r²SCAN+rVV10": 1.01, "optB88-vdW": 0.96, "RPBE": 0.76}, {"member": "γ-TiAl(110)", "note": "Ti(CH3)Cl2* has a moment, but r²SCAN+rVV10 would make the whole slab a magnet. So that method ran without spin, and its energy includes rev-vdW-DF2's change with spin, of -0.01 eV. Ti(CH3)Cl2* has a moment in RPBE that differs from rev-vdW-DF2's by over 2 μB, so that energy may include the slab's own magnetism.", "rev-vdW-DF2": 1.46, "r²SCAN+rVV10": 1.57, "optB88-vdW": 1.5, "RPBE": 1.45}], "agreement": {"margin": 0.05, "all methods but RPBE": {"on_each_member's_sign": {"agree": 2, "disagree": 0}, "on_each_pair's_order": {"agree": 1, "disagree": 0}}, "all methods": {"on_each_member's_sign": {"agree": 2, "disagree": 0}, "on_each_pair's_order": {"agree": 1, "disagree": 0}}, "r²SCAN+rVV10 against rev-vdW-DF2": {"on_each_member's_sign": {"agree": 2, "disagree": 0}, "on_each_pair's_order": {"agree": 1, "disagree": 0}, "mean_difference": 0.075, "mean_absolute_difference_as_percent_of_the_mean_size": 6.2, "mean_absolute_difference_in_changes_between_members_as_percent_of_their_mean_size": 14.3}, "optB88-vdW against rev-vdW-DF2": {"on_each_member's_sign": {"agree": 2, "disagree": 0}, "on_each_pair's_order": {"agree": 1, "disagree": 0}, "mean_difference": 0.015, "mean_absolute_difference_as_percent_of_the_mean_size": 2.1, "mean_absolute_difference_in_changes_between_members_as_percent_of_their_mean_size": 10.2}, "RPBE against rev-vdW-DF2": {"on_each_member's_sign": {"agree": 2, "disagree": 0}, "on_each_pair's_order": {"agree": 1, "disagree": 0}, "mean_difference": -0.11, "mean_absolute_difference_as_percent_of_the_mean_size": 9.1, "mean_absolute_difference_in_changes_between_members_as_percent_of_their_mean_size": 40.8}}}]}